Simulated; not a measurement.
{"formula": "La2RuRh3P4", "space_group": "P-4m2", "property": "optical response and colour of a metal", "method": {"name": "r²SCAN", "program": "dft", "known_error": "In our tests on 21 metals, its reflectance near 633 nm missed the measured one by 4 percentage points in the median, but by 19 to 28 in copper, TiN and AuAl₂, and in an earlier test by 38 in VN."}, "notes": ["The spectrum is that of independent particles, without local fields or spin–orbit coupling. The free electrons' damping isn't calculated, but taken as 0.1 eV. The transitions between bands are smeared by 0.1 eV, and their lifetimes, which would smooth peaks and dips, are left out.", "A reflectance is a flat surface's at normal incidence, and the colour is that of its mirror reflection in daylight. They and ε are means over polarisations. The film is free-standing and has that mean ε, and the sunlight is AM1.5G. The sphere is far smaller than the wavelength, and a value for a range is a mean over photon energy.", "r²SCAN misplaces the f levels of La, so the transitions from or to them are unreliable.", "The lowest plasmon is taken as the first energy at which ε₁ rises through zero with an ε₂ under 2, or under 5 if that zero is sharp. The strongest peak of energy loss can lie far higher. Over 8 eV ε₁ often grazes zero, so the plasmon can be many eV wide, and another zero could have counted. Its energy hasn't been tested against measurement."], "structure": {"cell": {"a": 4.197, "c": 9.6}, "sites": [["La", "2g", 0, 0.5, 0.2611], ["Ru", "1a", 0, 0, 0], ["Rh", "1b", 0.5, 0.5, 0], ["Rh", "2g", 0, 0.5, 0.6101], ["P", "1c", 0.5, 0.5, 0.5], ["P", "1d", 0, 0, 0.5], ["P", "2g", 0, 0.5, 0.8695]], "relaxed_in": "r²SCAN", "starting_structure": "a calculated one from the Alexandria database"}, "values": {"unscreened_plasma_energy_of_free_electrons_eV": 3.58, "least_unscreened_plasma_energy_over_polarisations_eV": 1.93, "polarisation_of_plasmon_and_onset": "across c", "lowest_plasmon_eV": 18.01, "interband_onset_eV": null, "reflectance_percent": {"450 nm": 42, "550 nm": 46, "633 nm": 46, "650 nm": 45}, "permittivity_at_633_nm": {"ε1": 5.0, "ε2": 16}, "interband_ε2": {"0.5 eV": 43, "0.75 eV": 26, "1 eV": 20, "1.25 eV": 22, "1.5 eV": 22, "2 eV": 16, "3 eV": 12, "5 eV": 9.6}, "colour_CIELAB": {"L*": 73, "a*": 0, "b*": 3, "C*": 3}, "sunlight_absorbed_by_an_opaque_piece_percent": 49, "daylight_through_a_10_nm_film_percent": 30, "width_of_hyperbolic_range_eV": 0.0, "absorption_of_a_small_sphere_in_water_um2_per_um3": {"400 to 700 nm": 15, "700 to 1350 nm": 6.2}, "mean_interband_ε2_from_800_to_2500_nm": 25}, "ground_state": {"method": "r²SCAN", "program": "dft", "energy_above_hull_meV_per_atom": 5, "magnetic_order": "none"}, "notes_on_the_results": {"notes": ["The free electrons' plasma energy is 3.58 eV (4.2 across c and 1.9 along c). The plasmon is given for light polarised across c, where the crystal conducts best. That polarisation's ε₁ first rises through zero at 0.99 eV, but with an ε₂ of 16 that is too damped to count as a plasmon. The lowest zero that is sharp, or has little loss, is the plasmon at 18.01 eV.", "For light polarised across c, the ε₂ of the transitions between bands is already over 1 at 0.3 eV, the lowest energy that is looked at, so no onset is given. A clear window, in which it stays under 1 just above the plasmon, is looked for only where the plasmon lies under 5 eV.", "At 633 nm, depending on the polarisation, it reflects 44% across c and 48% along c, a contrast of 3 points by the unrounded values.", "The absorption of a small sphere of it in water has no strong, clear peak between 0.5 and 5 eV, but rises to 43 μm² per μm³ by 5 eV. The sphere's plasmon needs ε₁ near −3.5 and a small ε₂.", "From 0.3 eV, the lowest energy that is looked at, to 0.98 eV, ε₁ is negative for one polarisation and positive for another, and that is the widest of several such stretches. But to count as hyperbolic it has to be larger in size than ε₂ in both, and no such range is 0.05 eV wide. Within that stretch it comes nearest at 0.30 eV, where ε is −137 + 106i across c and 20 + 89i along c."]}, "run_times": {"this_property": ["r²SCAN single point with independent-particle optics (10 atoms, 384 k-points, 192-point k-mesh for the optics, 151 bands, k·p interpolation between the k-points): 2.2 min on 4 vCPUs (AMD EPYC)."]}}